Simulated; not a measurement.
{"formula": "CoV2O6", "space_group": "C2/m", "property": "a calculation that gave no result", "of": {"calculation": "spin-polarised G₀W₀", "settings": {"start": "HSE06"}}, "method": {"name": "spin-polarised G₀W₀, for the crystal as relaxed in r²SCAN+U (U = 2.3 eV on Co and 1 eV on V)", "program": "VASP 6.6.1"}, "notes": ["The remaining notes are on the crystal's structure and ground state.", "In our tests on oxides, the gap in r²SCAN with a U missed measured ones by 0.5 eV on average, and was about as often too wide as too narrow.", "r²SCAN+U can choose the wrong magnetic order, or give one to a crystal that really has none."], "structure": {"cell": {"a": 9.272, "b": 3.464, "c": 6.698, "beta": 110.87}, "sites": [["Co", "2a", 0, 0, 0], ["V", "4i", 0.1972, 0, 0.6608], ["O", "4i", 0.0408, 0, 0.7284], ["O", "4i", 0.3065, 0, 0.4342], ["O", "4i", 0.35, 0, 0.888]], "relaxed_in": "r²SCAN+U (U = 2.3 eV on Co and 1 eV on V)", "starting_structure": "a calculated one from the Materials Project"}, "ground_state": {"method": "r²SCAN+U", "program": "our DFT code", "energy_above_hull_meV_per_atom": 0, "magnetic_order": "antiferromagnetic"}, "notes_on_the_results": {"notes": ["In VASP the d electrons didn't stay in the orbitals that they fill in the ground state."]}, "run_times": {"this_calculation": ["VASP, G₀W₀@HSE06 quasiparticle energies with ground states in r²SCAN+U and HSE06, 2 runs (18 atoms, 528 bands, 100 eV screening cutoff, spin-polarised): 28 min (5 k-points) and 46 min (3 k-points) on 16 vCPUs (Intel Xeon).", "VASP, G₀W₀@HSE06 quasiparticle energies with ground states in r²SCAN+U and HSE06 (18 atoms, 24 k-points, 544 bands, 100 eV screening cutoff, spin-polarised): 2.8 h on 32 vCPUs (AMD EPYC).", "VASP, G₀W₀@r²SCAN+U quasiparticle energies with their ground state, 3 runs (3 k-points, 100 eV screening cutoff, spin-polarised): from 8.6 min (9 atoms, 272 bands) to 23 min (18 atoms, 528 bands) on 16 vCPUs, summing to 44 min.", "VASP, G₀W₀@r²SCAN+U quasiparticle energies with their ground state (18 atoms, 3 k-points, 1,984 bands, 260 eV screening cutoff, spin-polarised): 25 min on 32 vCPUs (AMD EPYC).", "Together these used 134 vCPU-hours."]}}